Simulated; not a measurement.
{"formula": "LaAuBi", "space_group": "R-3m", "property": "optical response and colour of a metal", "method": {"name": "r²SCAN+rVV10", "program": "dft", "known_error": "In our tests on 21 metals, its reflectance near 633 nm missed the measured one by 4 percentage points in the median, but by 19 to 28 in copper, TiN and AuAl₂, and in an earlier test by 38 in VN."}, "notes": ["The spectrum is that of independent particles, without local fields or spin–orbit coupling. The free electrons' damping isn't calculated, but taken as 0.1 eV. The transitions between bands are smeared by 0.1 eV, and their lifetimes, which would smooth peaks and dips, are left out.", "A reflectance is a flat surface's at normal incidence, and the colour is that of its mirror reflection in daylight. They and ε are means over polarisations. The film is free-standing and has that mean ε, and the sunlight is AM1.5G. The sphere is far smaller than the wavelength, and a value for a range is a mean over photon energy. The dip is the lowest clear local minimum from 390 to 750 nm, and its place is only rough.", "r²SCAN+rVV10 puts the filled d bands of Au too high, so any transitions from them begin too low, in a true metal by some tenths of an eV. r²SCAN+rVV10 misplaces the f levels of La, so the transitions from or to them are unreliable.", "The lowest plasmon is taken as the first energy at which ε₁ rises through zero with an ε₂ under 2, or under 5 if that zero is sharp. The strongest peak of energy loss can lie far higher. Over 8 eV ε₁ often grazes zero, so the plasmon can be many eV wide, and another zero could have counted. Its energy hasn't been tested against measurement."], "caution": "The crystal's structure or ground state is in some doubt; see the notes after the results.", "structure": {"cell": {"a": 4.936, "c": 24.678}, "sites": [["La", "6c", 0, 0, 0.2419], ["Au", "6c", 0, 0, 0.3757], ["Bi", "3a", 0, 0, 0], ["Bi", "3b", 0, 0, 0.5]], "relaxed_in": "r²SCAN+rVV10", "starting_structure": "a calculated one from the Alexandria database"}, "values": {"unscreened_plasma_energy_of_free_electrons_eV": 2.82, "polarisation_of_plasmon_and_onset": "none, as they are those of the mean ε", "lowest_plasmon_eV": 11.9, "interband_onset_eV": null, "reflectance_percent": {"450 nm": 47, "550 nm": 42, "633 nm": 41, "650 nm": 41}, "permittivity_at_633_nm": {"ε1": 4.3, "ε2": 12}, "dip_in_reflectance": {"wavelength_nm": 580, "reflectance_percent": 41}, "interband_ε2": {"0.5 eV": 68, "0.75 eV": 38, "1 eV": 32, "1.25 eV": 21, "1.5 eV": 13, "2 eV": 12, "3 eV": 14, "5 eV": 9.6}, "colour_CIELAB": {"L*": 71, "a*": 0, "b*": -5, "C*": 5}, "sunlight_absorbed_by_an_opaque_piece_percent": 48, "daylight_through_a_10_nm_film_percent": 32, "width_of_hyperbolic_range_eV": 0.0, "absorption_of_a_small_sphere_in_water_um2_per_um3": {"400 to 700 nm": 15, "700 to 1350 nm": 8.2}, "mean_interband_ε2_from_800_to_2500_nm": 31}, "ground_state": {"method": "r²SCAN+rVV10", "program": "dft", "energy_above_hull_meV_per_atom": 59, "magnetic_order": "none"}, "notes_on_the_results": {"notes": ["The mean ε₁ first rises through zero at 1.61 eV, but with an ε₂ of 12 that is too damped to count as a plasmon. The lowest zero that is sharp, or has little loss, is the plasmon at 11.90 eV.", "Up to 8 eV, the mean ε₂ of the transitions between bands has local peaks of 16 at 2.6 eV and 9.6 at 5.0 eV. It is already over 1 at 0.3 eV, the lowest energy that is looked at, so no onset is given. A clear window, in which it stays under 1 just above the plasmon, is looked for only where the plasmon lies under 5 eV.", "The absorption of a small sphere of it in water has no strong, clear peak between 0.5 and 5 eV, but rises to 56 μm² per μm³ by 5 eV. The sphere's plasmon needs ε₁ near −3.5 and a small ε₂.", "From 3.26 eV to 3.69 eV, ε₁ is negative for one polarisation and positive for another, and that is the widest of several such stretches. But to count as hyperbolic it has to be larger in size than ε₂ in both, and no such range is 0.05 eV wide. Within that stretch it comes nearest at 3.60 eV, where ε is −1.1 + 11i across c and 1.6 + 14i along c.", "The remaining notes are on the crystal's structure and ground state.", "Another structure of this formula, one built by analogy with a form of LaAuSb, in space group P6_3/mmc, lies 29 meV per atom below the crystal.", "Spin–orbit coupling takes the ground state's density of states at the Fermi level from 0.26 to 0.18 per eV per atom."]}, "run_times": {"this_property": ["r²SCAN+rVV10 single point with independent-particle optics (6 atoms, 392 k-points, 118 bands, k·p interpolation between the k-points): 90 s on 4 vCPUs (AMD EPYC)."]}}